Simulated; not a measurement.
{"material": "amorphous SiO₂/largely crystalline HfO₂ with an oxide layer of 75% Ta and 25% Sn", "family": "dipole layers between amorphous silica and largely crystalline hafnia", "design": {"dopant": "Ta", "codopant": "Sn", "share": 25}, "added_cations_1e14_per_cm2": {"Sn": 1.81, "Ta": 5.44}, "method": "Learned potentials made this structure. NEP89 quenched the two films, and PET-MAD relaxed them, and then, with every mass set to 25 u, melted the middle of the stack at 5000 K, held it at 3200 K for 4.5 ps, cooled it to 1400 K in 9 ps and then to 100 K, and relaxed it. r²SCAN at 500 eV (PAW, Γ point, dipole correction) then relaxed it for up to 12 steps, towards 0.12 eV/Å. Atoms tagged 0 stayed where the potentials put them, and those tagged 2 moved as one body. The undoped stacks' and crystalline oxides' values were calculated beforehand in the DFT code, with the same PAW files. A threshold shift is the vacuum step of a blank, which is the same stack with a layer of HfO₂, less this stack's.", "check_against_measurements": "This method missed its check: for six elements, differences between mean shifts were 0.32 V off, where 0.25 was allowed and predicting no change gives 0.44. That supports a large change's direction, and not its size. The other quantities are unchecked. No measured shift was compared for Sn.", "limits": "There is no silicon channel, gate metal or fixed charge, and the layer was put at the interface by hand. The potentials have no explicit long-range electrostatics. PET-MAD's energies favour large dipoles more than r²SCAN's do, so it probably exaggerates differences between layers. The slab's free faces can set its gap. The melt's height is fixed by an assumed volume for each oxide, which the added thickness mostly repeats.", "note": "This is one small glass. Its step scatters from glass to glass by 0.6 to 1.2 V, depending on the layer, so only the mean of many is a prediction. A state's shares are as the DFT code divides it among the atoms, and another division would give other shares.", "zero_of_the_shifts": "The blank only adds HfO₂ to HfO₂, which should shift nothing, yet its vacuum step lies 0.26 ± 0.05 V from that of the stack with no layer, for an unknown cause. So the zero of these shifts is unsure by about that much, and those from the blank were mostly more negative than the measured ones. This layer's mean shift is negative from the blank and positive from the stack with no layer, so the calculation doesn't show which way it moves a threshold.", "threshold_shift_of_all_cells_V": {"mean": -0.155, "standard_error": 0.073, "cells": 118, "mean_from_the_stack_with_no_layer": 0.145}, "r2SCAN": {"vacuum_step_hafnia_less_silica_eV": -0.323, "slab_gap_eV": 2.889, "highest_filled_state_shares": {"O": 0.95, "Si": 0.0, "Hf": 0.04, "Ta": 0.0, "Sn": 0.0}, "lowest_empty_state_shares": {"O": 0.52, "Si": 0.02, "Hf": 0.03, "Ta": 0.13, "Sn": 0.31}, "threshold_shift_V": -1.676, "largest_force_left_eV_per_angstrom": 0.254, "dopants": {"Sn": {"effective_coordination_number": 4.42, "oxygen_bond_angstrom": 1.972, "share_of_its_oxygens_on_Si": 0.38, "share_of_its_oxygens_on_Hf": 0.25}, "Ta": {"effective_coordination_number": 4.38, "oxygen_bond_angstrom": 1.893, "share_of_its_oxygens_on_Si": 0.19, "share_of_its_oxygens_on_Hf": 0.67}}, "Si_O_Si_bridges": 44, "oxygens_on_one_Si": 8, "O_O_bonds": 0}, "HSE06_on_that_structure": {"vacuum_step_hafnia_less_silica_eV": -0.354, "slab_gap_eV": 3.952}, "structure_from_the_learned_potentials": {"cell_angstrom": [10.5, 10.5, 30.0], "elements": "O O O O Si O O Si O O O Si O O Si O O Si O O O O O O O O O O Si O Si O Si O O Si O Si O O O O Si O Si O O Si O O Si Si Si O O Si O O O O O Si Si O Si Si O Si Si Si O O O O O O O O O O O Hf Hf O Hf Hf O O O O O O O O O O O O O Hf O Hf O Hf O O O Hf O O O O Hf O O O O O Hf O Hf O Hf Hf Hf Hf Hf Hf Hf Hf O O O Hf Hf O O Hf O O O Hf O Hf O Ta Ta O Ta O O O O O O O Ta Sn O Ta O O O O Ta O Sn O O O O", "tags": "101111010100111100110011010010011000100010010101010101110000000101001001112111112221212111222121222222121211122211112212112111112122122222221112111111111111111111111111111", "positions_angstrom": [[1.179, 1.751, 10.176], [8.316, 8.392, 5.575], [5.291, 4.279, 11.651], [1.74, 1.334, 12.816], [1.529, 2.391, 11.62], [8.735, 4.608, 12.445], [6.318, 6.711, 5.396], [4.21, 3.629, 10.58], [1.421, 1.264, 5.65], [6.395, 0.582, 10.516], [6.534, 1.057, 6.075], [5.37, 5.598, 6.088], [3.972, 10.055, 10.28], [6.639, 6.521, 10.787], [8.131, 7.227, 10.782], [0.204, 3.158, 12.088], [9.181, 1.003, 5.716], [1.27, 0.757, 8.947], [7.22, 10.477, 13.046], [8.142, 2.116, 11.835], [0.269, 9.429, 5.851], [5.67, 9.144, 5.883], [8.616, 7.261, 12.333], [3.315, 7.539, 9.23], [2.613, 5.385, 7.691], [2.297, 7.198, 14.246], [7.86, 4.992, 8.252], [8.038, 2.604, 7.433], [5.761, 5.803, 11.96], [3.978, 0.631, 5.851], [2.709, 4.539, 6.307], [9.209, 6.284, 10.043], [2.821, 8.915, 10.023], [3.137, 3.019, 6.604], [5.168, 0.045, 8.148], [8.206, 8.943, 8.475], [1.494, 9.693, 9.487], [0.126, 0.5, 6.234], [1.202, 4.577, 5.715], [2.591, 0.856, 8.02], [2.842, 3.345, 11.436], [9.595, 8.329, 7.897], [6.825, 8.054, 6.158], [4.482, 6.746, 12.309], [2.78, 1.459, 6.519], [4.562, 2.247, 9.774], [8.992, 4.563, 5.913], [8.279, 5.927, 13.201], [10.44, 6.802, 5.922], [5.48, 1.909, 12.507], [10.389, 5.257, 6.395], [1.734, 1.526, 14.452], [3.793, 6.082, 8.532], [1.472, 0.059, 15.066], [9.277, 3.638, 10.017], [6.833, 1.142, 11.997], [3.939, 5.173, 5.419], [8.042, 10.459, 7.91], [7.034, 8.044, 7.786], [0.086, 0.824, 7.846], [4.993, 6.322, 7.489], [9.786, 8.22, 6.281], [7.77, 4.099, 6.903], [8.119, 8.687, 10.074], [9.235, 4.966, 9.122], [5.015, 0.645, 9.656], [6.305, 4.276, 6.244], [5.329, 0.082, 6.525], [9.18, 3.325, 11.601], [7.97, 1.132, 6.798], [10.423, 5.112, 8.03], [2.469, 8.505, 11.586], [6.066, 5.823, 16.395], [1.931, 0.218, 20.932], [5.736, 7.036, 24.55], [10.11, 7.057, 20.935], [1.758, 3.384, 20.763], [7.089, 3.366, 20.45], [2.484, 4.591, 16.481], [3.258, 10.492, 17.262], [8.498, 1.785, 22.787], [1.778, 8.782, 24.176], [4.365, 0.033, 23.076], [7.319, 9.811, 19.872], [9.612, 3.535, 23.076], [3.563, 7.04, 19.085], [5.777, 5.279, 22.594], [5.762, 1.422, 15.238], [6.636, 1.496, 18.574], [4.904, 3.102, 16.988], [8.178, 7.031, 24.602], [2.926, 0.032, 24.6], [3.25, 5.283, 22.788], [0.673, 2.55, 15.167], [0.485, 7.034, 24.548], [2.046, 5.872, 19.643], [5.736, 3.532, 24.551], [0.528, 8.781, 22.591], [2.926, 3.532, 24.604], [1.778, 5.282, 24.176], [8.177, 0.032, 24.6], [7.03, 8.781, 24.177], [1.154, 0.29, 18.699], [1.779, 1.78, 24.176], [4.138, 1.593, 19.08], [0.527, 5.283, 22.59], [9.873, 0.109, 21.046], [8.744, 6.903, 19.31], [4.604, 6.911, 20.882], [3.249, 1.784, 22.787], [8.5, 8.782, 22.787], [8.498, 5.284, 22.786], [5.985, 5.158, 20.362], [7.452, 5.245, 18.877], [4.502, 9.331, 13.913], [1.108, 8.254, 16.857], [8.177, 3.534, 24.603], [5.776, 1.774, 22.594], [1.784, 6.55, 16.094], [0.526, 1.774, 22.592], [5.629, 1.912, 20.425], [9.77, 3.466, 20.895], [7.029, 1.781, 24.178], [5.938, 8.706, 20.551], [3.188, 10.311, 19.413], [0.468, 9.016, 20.49], [0.551, 1.682, 20.312], [8.618, 3.544, 19.094], [4.364, 3.534, 23.08], [8.261, 0.014, 18.278], [2.926, 7.032, 24.601], [5.777, 8.78, 22.593], [0.79, 3.017, 18.368], [9.615, 0.033, 23.075], [7.029, 5.282, 24.178], [3.249, 8.782, 22.786], [0.486, 3.534, 24.546], [4.364, 7.034, 23.077], [5.736, 0.034, 24.549], [0.485, 0.033, 24.548], [4.75, 10.49, 20.969], [5.087, 1.125, 17.281], [4.669, 3.589, 20.968], [9.615, 7.033, 23.074], [6.886, 8.166, 14.82], [3.449, 8.053, 13.109], [4.385, 4.832, 16.752], [0.151, 5.524, 16.42], [1.09, 10.093, 16.892], [9.779, 10.463, 16.807], [8.777, 6.049, 14.715], [4.105, 4.938, 9.63], [4.677, 8.798, 18.983], [4.723, 5.289, 18.713], [9.212, 1.562, 19.105], [9.57, 8.814, 19.056], [0.296, 3.654, 16.723], [6.306, 10.045, 14.743], [6.622, 10.181, 16.762], [7.488, 6.832, 15.908], [4.587, 4.593, 14.729], [3.536, 6.813, 17.031], [2.182, 8.457, 19.565], [7.17, 7.04, 20.563], [0.79, 4.918, 20.576], [6.659, 5.774, 13.298], [4.835, 2.784, 14.136], [3.192, 2.03, 14.83], [9.944, 5.221, 19.145], [8.988, 3.459, 17.029], [8.18, 7.554, 17.413]]}, "structure_after_r2SCAN": {"cell_angstrom": [10.5, 10.5, 30.0], "elements": "O O O O Si O O Si O O O Si O O Si O O Si O O O O O O O O O O Si O Si O Si O O Si O Si O O O O Si O Si O O Si O O Si Si Si O O Si O O O O O Si Si O Si Si O Si Si Si O O O O O O O O O O O Hf Hf O Hf Hf O O O O O O O O O O O O O Hf O Hf O Hf O O O Hf O O O O Hf O O O O O Hf O Hf O Hf Hf Hf Hf Hf Hf Hf Hf O O O Hf Hf O O Hf O O O Hf O Hf O Ta Ta O Ta O O O O O O O Ta Sn O Ta O O O O Ta O Sn O O O O", "tags": "101111010100111100110011010010011000100010010101010101110000000101001001112111112221212111222121222222121211122211112212112111112122122222221112111111111111111111111111111", "positions_angstrom": [[1.165, 1.765, 10.156], [8.316, 8.392, 5.575], [5.373, 4.237, 11.567], [1.633, 1.255, 12.744], [1.552, 2.383, 11.606], [8.534, 4.394, 12.298], [6.318, 6.711, 5.396], [4.257, 3.599, 10.556], [1.421, 1.264, 5.65], [6.457, 0.487, 10.523], [6.534, 1.057, 6.075], [5.37, 5.598, 6.088], [4.001, 10.046, 10.291], [6.694, 6.513, 10.783], [8.188, 7.2, 10.803], [0.278, 3.268, 12.031], [9.181, 1.003, 5.716], [1.27, 0.757, 8.947], [7.381, 10.249, 12.983], [8.455, 1.819, 11.701], [0.269, 9.429, 5.851], [5.67, 9.144, 5.883], [8.724, 7.097, 12.34], [3.319, 7.535, 9.235], [2.613, 5.385, 7.691], [2.495, 6.998, 14.276], [7.86, 4.992, 8.252], [8.038, 2.604, 7.433], [5.811, 5.75, 11.929], [3.978, 0.631, 5.851], [2.709, 4.539, 6.307], [9.257, 6.278, 10.027], [2.841, 8.912, 10.063], [3.137, 3.019, 6.604], [5.168, 0.045, 8.148], [8.206, 8.943, 8.475], [1.517, 9.7, 9.511], [0.126, 0.5, 6.234], [1.202, 4.577, 5.715], [2.591, 0.856, 8.02], [2.9, 3.274, 11.407], [9.595, 8.329, 7.897], [6.825, 8.054, 6.158], [4.492, 6.641, 12.228], [2.78, 1.459, 6.519], [4.648, 2.211, 9.781], [8.992, 4.563, 5.913], [8.311, 5.733, 13.144], [10.44, 6.802, 5.922], [5.918, 1.951, 12.573], [10.389, 5.257, 6.395], [1.926, 1.331, 14.358], [3.793, 6.082, 8.532], [1.848, -0.168, 14.974], [9.307, 3.593, 9.939], [7.064, 0.98, 11.978], [3.939, 5.173, 5.419], [8.042, 10.459, 7.91], [7.034, 8.044, 7.786], [0.086, 0.824, 7.846], [4.993, 6.322, 7.489], [9.786, 8.22, 6.281], [7.77, 4.099, 6.903], [8.164, 8.66, 10.079], [9.235, 4.966, 9.122], [5.071, 0.609, 9.68], [6.305, 4.276, 6.244], [5.329, 0.082, 6.525], [9.249, 3.205, 11.508], [7.97, 1.132, 6.798], [10.423, 5.112, 8.03], [2.535, 8.484, 11.625], [6.302, 5.602, 16.498], [2.238, -0.311, 20.905], [6.085, 6.532, 24.593], [10.412, 6.587, 20.956], [2.112, 2.896, 20.823], [7.482, 2.931, 20.634], [2.744, 4.304, 16.427], [3.726, 10.183, 17.226], [8.847, 1.28, 22.831], [2.127, 8.277, 24.219], [4.714, -0.471, 23.12], [7.423, 9.816, 19.968], [9.961, 3.03, 23.12], [3.869, 6.606, 19.184], [6.126, 4.775, 22.637], [5.983, 1.049, 15.232], [7.182, 1.426, 18.504], [5.082, 2.732, 16.887], [8.527, 6.526, 24.645], [3.275, -0.472, 24.644], [3.598, 4.779, 22.832], [0.938, 2.274, 15.242], [0.834, 6.53, 24.591], [2.35, 5.458, 19.78], [6.085, 3.028, 24.595], [0.877, 8.276, 22.634], [3.275, 3.028, 24.647], [2.127, 4.778, 24.219], [8.526, -0.472, 24.643], [7.379, 8.277, 24.22], [1.641, 0.071, 18.631], [2.127, 1.276, 24.219], [4.684, 1.087, 19.146], [0.875, 4.779, 22.633], [10.214, -0.375, 21.082], [9.055, 6.415, 19.328], [4.949, 6.449, 20.934], [3.598, 1.28, 22.831], [8.849, 8.278, 22.83], [8.847, 4.779, 22.829], [6.262, 4.66, 20.433], [7.723, 4.778, 18.975], [4.804, 9.011, 13.939], [1.503, 8.048, 16.822], [8.526, 3.03, 24.647], [6.125, 1.27, 22.637], [2.055, 6.284, 16.115], [0.875, 1.269, 22.635], [6.156, 1.37, 20.494], [10.11, 2.958, 20.927], [7.378, 1.276, 24.221], [6.289, 8.34, 20.591], [3.558, 9.878, 19.4], [0.781, 8.52, 20.546], [0.919, 1.215, 20.372], [8.866, 3.03, 19.135], [4.712, 3.029, 23.123], [8.661, -0.364, 18.33], [3.275, 6.528, 24.645], [6.126, 8.276, 22.637], [1.168, 2.752, 18.376], [9.964, -0.471, 23.118], [7.378, 4.778, 24.221], [3.598, 8.278, 22.83], [0.835, 3.03, 24.589], [4.713, 6.53, 23.12], [6.085, -0.471, 24.593], [0.834, -0.472, 24.591], [4.995, 9.998, 21.046], [5.535, 0.83, 17.327], [5.063, 3.044, 20.99], [9.964, 6.529, 23.118], [7.339, 7.922, 14.894], [3.546, 7.946, 13.118], [4.634, 4.534, 16.796], [0.407, 5.312, 16.482], [1.513, 9.883, 16.839], [10.182, 10.148, 16.857], [8.912, 5.623, 14.622], [4.106, 4.9, 9.593], [5.021, 8.334, 19.032], [4.986, 4.83, 18.747], [9.676, 1.117, 19.126], [9.754, 8.438, 19.161], [0.584, 3.412, 16.784], [6.603, 9.722, 14.737], [7.042, 9.904, 16.784], [7.783, 6.475, 15.93], [4.935, 4.38, 14.787], [3.782, 6.45, 17.127], [2.462, 8.049, 19.488], [7.499, 6.713, 20.532], [1.101, 4.403, 20.607], [6.688, 5.766, 13.28], [5.164, 2.558, 14.263], [3.401, 1.885, 14.448], [10.229, 4.735, 19.191], [9.291, 3.116, 17.066], [8.603, 7.065, 17.418]]}, "run_times": ["melt and quench of 2 cells with the learned potential PET-MAD, 64 runs (171 atoms): 2,475 to 5,397 s each on 4 vCPUs (AMD EPYC, Intel Xeon).", "r²SCAN relaxation, 128 runs (171 atoms): 139 to 2,448 s each on 16 vCPUs (AMD EPYC, Intel Xeon).", "HSE06 single point, 4 runs (171 atoms): 484 to 1,053 s each on 16 vCPUs (AMD EPYC, Intel Xeon)."]}